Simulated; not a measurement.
{"formula": "Ba2VS4", "space_group": "P2_1/m", "property": "band gap", "method": {"name": "HSE06, without phonons or spin–orbit coupling", "program": "dft", "known_error": "In our tests on 44 magnetic insulators of 3d metals, HSE06 missed the measured gap, mostly an edge of absorption, by 0.7 eV on average, and was usually too wide."}, "notes": ["The least direct gap is taken within one spin.", "HSE06's band edges were sought on its k-mesh, at points where the ground state's bands lie at or near their edges, and where its own levels pointed to a narrower gap. So a place that symmetry doesn't fix is usually taken from those bands, and is only rough.", "HSE06 can open a false gap in a magnetic chalcogenide, pnictide or intermetallic compound of V, Cr, Fe, Co or Ni that is really a metal, or make a real gap far too wide: in one of our tests three times the measured one.", "Coordinates of k are in the reciprocal axes of the conventional cell.", "The remaining notes are on the crystal's structure and ground state.", "r²SCAN+rVV10 can choose the wrong magnetic order, or give one to a crystal that really has none."], "caution": "The crystal's structure or ground state is in some doubt; see the notes after the results.", "structure": {"cell": {"a": 6.695, "b": 6.661, "c": 8.994, "beta": 109.62}, "sites": [["Ba", "2e", 0.194, 0.25, 0.4167], ["Ba", "2e", 0.2929, 0.25, 0.9631], ["V", "2e", 0.704, 0.25, 0.7858], ["S", "2e", 0.858, 0.25, 0.0465], ["S", "2e", 0.9176, 0.25, 0.6438], ["S", "4f", 0.4866, 0.5044, 0.7211]], "relaxed_in": "r²SCAN+rVV10", "starting_structure": "a calculated one from the Alexandria database"}, "values": {"band_gap_eV": 1.45, "gap_type": "indirect", "valence_top_at": "near k = (0.1, 0, 0.26)", "conduction_bottom_at": "Γ", "least_direct_gap_eV": 1.49, "least_direct_gap_at": "near k = (0.1, 0, 0.09)", "sizes_of_the_largest_moments_within_atomic_spheres_μB": {"V": 0.88}}, "ground_state": {"method": "r²SCAN+rVV10", "program": "dft", "energy_above_hull_meV_per_atom": 17, "band_gap_eV": 0.22, "magnetic_order": "ferromagnetic", "kind_of_order_is_decided_in_this_method": false}, "notes_on_the_results": {"notes": ["At their nearest, the two edges' k-points lie 0.24 Å⁻¹ apart.", "Both edges belong to the majority spin.", "The remaining notes are on the crystal's structure and ground state.", "The magnetic order is undecided, since an order that lay near or below parallel spins in rougher runs has no final run on this structure.", "A distortion to a lower symmetry strains the crystal by up to 0.3% and shifts atoms by up to 0.02 Å, which is averaged out in the structure that is given.", "Calculated moments can open a gap as narrow as this crystal's in one that is really a metal, as r²SCAN's do in TaSe₂, though a real gap may also be wider."]}, "run_times": {"this_property": ["HSE06 single point with band energies, 3 runs (14 atoms, 24 k-points, spin-polarised): from 69 s (bands at 7 k-points) to 1.9 min (bands at 15 k-points) on 16 vCPUs (AMD EPYC), summing to 4.5 min."]}}